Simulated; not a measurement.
{"formula": "Ba3P", "space_group": "R-3m", "property": "relaxed structure and formation energy", "method": {"name": "r²SCAN+rVV10", "program": "dft"}, "notes": ["A learned potential took the relaxation's first steps, and DFT finished it. No distortion of lower symmetry was looked for, except any that an order of spins or orbitals brings, so the crystal may be unstable against one.", "The hull is built from a list of measured and predicted phases of these elements, in the same method. Most of those were relaxed by a learned potential and then loosely by DFT, which in a few left the potential's cell as it was.", "A label such as Ba1 counts that element's sites, in the structure's order.", "The formation energy is relative to bcc Ba and black P (measured enthalpies usually start from red P or else from white P, which lies higher).", "Our list of phases has no other structure of this formula, so none was compared."], "caution": "Some of these results are doubtful; see the notes after them.", "structure": {"cell": {"a": 4.616, "c": 35.046}, "sites": [["Ba", "3a", 0, 0, 0], ["Ba", "6c", 0, 0, 0.2154], ["P", "3b", 0, 0, 0.5]], "relaxed_in": "r²SCAN+rVV10", "before_relaxation": {"source": "a calculated one from the Alexandria database", "space_group": "R-3m", "cell": {"a": 4.634, "c": 35.37}, "sites": [["Ba", "3a", 0, 0, 0], ["Ba", "6c", 0, 0, 0.2155], ["P", "3b", 0, 0, 0.5]]}}, "values": {"formation_energy_eV_per_atom": -0.753, "energy_above_hull_meV_per_atom": 41, "cohesive_energy_eV_per_atom": 3.31, "band_gap_eV": 0.0, "states_at_fermi_level_per_eV_per_atom": 0.18, "unenhanced_sommerfeld_coefficient_mJ_per_K2_per_mol_of_atoms": 0.42, "density_g_per_cm3": 3.41, "volume_Å3_per_atom": 53.89, "magnetic_order": "antiferromagnetic", "kind_of_order_is_decided_in_this_method": false, "net_moment_μB_per_formula_unit": 0.0, "dimensions_of_bonding": 3, "is_polar": false, "nearest_neighbours_Å": {"Ba–P": 3.17, "Ba–Ba": 4.33}, "neighbours": {"Ba1": "12 Ba (6 at 4.62 and 6 at 4.92 Å) [cuboctahedron]", "Ba2": "3 P at 3.17 Å and 12 Ba (3 at 4.33, 6 at 4.62 and 3 at 4.92 Å)", "P": "6 Ba at 3.17 Å [PBa₆ octahedron, angles 86 to 94°]"}, "lowest_mixture_of_other_formulas": [{"formula": "Ba5P3", "space_group": "P6_3/mcm", "share_of_atoms": 0.667, "formation_energy_eV_per_atom": -1.191, "structure_is_by_analogy": true}, {"formula": "Ba", "share_of_atoms": 0.333}], "energy_above_that_mixture_meV_per_atom": 41}, "notes_on_the_results": {"notes": ["The states at the Fermi level are averaged over about 0.1 eV. Its bands overlap so little that this average may be what gives it most of them, so they and the Sommerfeld coefficient are only rough.", "Through its 3 P, Ba2 shares edges with 3 Ba, and corners with 9 Ba (Ba–P–Ba 94 to 180°).", "The relaxed crystal is itself among the listed phases, one from Alexandria.", "The magnetic order is undecided, since the lowest states are too close to rank with confidence. DFT often gives a metal weak moments that the real one lacks, so this one's may not be real.", "In its magnetic order, a distortion shifts atoms by up to 0.04 Å, which is averaged out in the structure that is given.", "It has no gap, as the valence and conduction bands overlap, by at least 0.12 eV.", "Its bands, in r²SCAN+rVV10, touch or overlap only slightly, and that functional can close a real gap."], "on_the_method": {"known_error": "On compounds with a large volume per atom in our tests, it missed measured formation enthalpies by 0.06 eV per atom and volumes by 1.7% on average. Its competing phases and elements may have used any of our builds. Put on one zero, their energies agreed within 0.13 meV per atom in nine of ten, but about one magnetic run in fifty ended in another state."}}, "run_times": {"relaxation_and_ground_state": ["The learned potential PET-MAD, first guess at the structure, which DFT may not use (4 atoms): 13 s on 4 vCPUs (AMD EPYC).", "r²SCAN+rVV10 single point, 8 runs: from 6 s (4 atoms, 169 k-points, light settings) to 16 s (8 atoms, 100 k-points, spin-polarised, light settings) on 4 vCPUs (AMD EPYC), summing to 87 s.", "r²SCAN+rVV10 single point, 5 runs (spin-polarised, light settings): from 10 s (8 atoms, 98 k-points) to 26 s (16 atoms, 64 k-points) on 16 vCPUs (AMD EPYC), summing to 86 s.", "r²SCAN+rVV10 relaxation, 6 runs: from 14 s (4 atoms, 242 k-points, spin-polarised, 5 steps) to 1.8 min (16 atoms, 400 k-points, spin-polarised, 2 steps) on 16 vCPUs (AMD EPYC), summing to 5.0 min.", "r²SCAN+rVV10 relaxation (4 atoms, 242 k-points, 6 steps): 17 s on 4 vCPUs (AMD EPYC).", "r²SCAN+rVV10 single point with band energies, 3 runs (16 atoms, 400 k-points, spin-polarised): from 87 s (bands at 15 k-points) to 95 s (bands at 41 k-points) on 16 vCPUs (AMD EPYC), summing to 4.5 min.", "Together these used 3.1 vCPU-hours."]}}